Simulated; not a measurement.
{"formula": "InGaZrBr6", "space_group": "P-31c", "property": "band gap", "method": {"name": "HSE06, without phonons or spin–orbit coupling, but for the values that name the coupling", "program": "dft", "known_error": "In our tests on 31 oxides and halides of Zn, Cd, Ga, In, Ge, Sn or Sb, HSE06's gap was nearly always narrower than the measured one, by 0.55 eV on average."}, "notes": ["HSE06's band edges were sought on its k-mesh, at points where the ground state's bands lie at or near their edges, and where its own levels pointed to a narrower gap. So a place that symmetry doesn't fix is usually taken from those bands, and is only rough.", "Coordinates of k are in the reciprocal axes of the conventional cell."], "structure": {"cell": {"a": 7.459, "c": 12.742}, "sites": [["In", "2b", 0, 0, 0], ["Ga", "2c", "1/3", "2/3", 0.25], ["Zr", "2d", "2/3", "1/3", 0.25], ["Br", "12i", 0.0379, 0.385, 0.6305]], "relaxed_in": "r²SCAN+rVV10", "starting_structure": "a calculated one from the Alexandria database"}, "values": {"band_gap_eV": 2.25, "gap_type": "indirect", "valence_top_at": "Γ", "conduction_bottom_at": "near k = (0.67, −0.33, 0.25)", "least_direct_gap_eV": 2.34, "least_direct_gap_at": "Γ", "band_gap_with_spin_orbit_eV": 2.23}, "ground_state": {"method": "r²SCAN+rVV10", "program": "dft", "energy_above_hull_meV_per_atom": 59, "band_gap_eV": 1.75, "magnetic_order": "none"}, "notes_on_the_results": {"notes": ["The gap with spin–orbit coupling is HSE06's, less the 0.02 eV that the coupling takes from the gap in r²SCAN on this structure."]}, "run_times": {"this_property": ["HSE06 single point with band energies (18 atoms, 18 k-points, bands at 4 k-points): 19 s on 16 vCPUs (AMD EPYC).", "r²SCAN single point, 2 runs (18 atoms): 5 s (18 k-points) and 7 s (75 k-points) on 4 vCPUs (AMD EPYC).", "r²SCAN single point with band energies (18 atoms, 18 k-points, bands at 25 k-points): 8 s on 16 vCPUs (Intel Xeon).", "r²SCAN single point with band energies (18 atoms, 18 k-points, bands at 9 k-points): 7 s on 4 vCPUs (AMD EPYC).", "r²SCAN+SOC single point with band energies (18 atoms, 18 k-points, with a search for the band edges over many further k-points): 8 s on 16 vCPUs (AMD EPYC).", "Together these used 11 vCPU-minutes.", "Of these, the runs added for a study of the band edges with spin–orbit coupling (methods run: r²SCAN, r²SCAN+SOC) used 5.5 vCPU-minutes.", "A calculation may also rest on runs that weren't added for it."]}}